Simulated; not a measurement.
{"formula": "Cs2Cu3F8", "space_group": "C2/m", "property": "relaxed structure and formation energy", "method": {"name": "r²SCAN", "program": "dft", "known_error": "On oxides and halides in our tests, it missed measured formation enthalpies by 0.07 eV per atom and volumes by 1% on average. Its competing phases and elements may have used any of our builds. Put on one zero, their energies agreed within 0.13 meV per atom in nine of ten, but about one magnetic run in fifty ended in another state."}, "notes": ["A learned potential took the relaxation's first steps, and DFT finished it. No distortion of lower symmetry was looked for, except any that an order of spins or orbitals brings, so the crystal may be unstable against one.", "The hull is built from a list of measured and predicted phases of these elements, in the same method. Most of those were relaxed by a learned potential and then loosely by DFT, which in a few left the potential's cell as it was.", "In our tests the cohesive energies of 22 transition metals missed by 0.4 eV per atom on average, and a compound carries its elements' errors in proportion.", "A label such as Cu1 counts that element's sites, in the structure's order.", "The formation energy is relative to bcc Cs, fcc Cu and F₂ molecules.", "Our list of phases has no other structure of this formula, so none was compared.", "Its gap is called direct or indirect in the zone of the magnetic cell, which is twice as large as the crystal's primitive cell and folds its bands.", "r²SCAN can choose the wrong magnetic order, or give one to a crystal that really has none."], "caution": "Some of these results are doubtful; see the notes after them.", "values": {"formation_energy_eV_per_atom": -2.178, "energy_above_hull_meV_per_atom": 60, "cohesive_energy_eV_per_atom": 3.72, "band_gap_eV": 1.28, "gap_is_direct": true, "least_direct_gap_eV": 1.28, "density_g_per_cm3": 4.39, "volume_Å3_per_atom": 17.69, "magnetic_order": "antiferromagnetic", "kind_of_order_is_decided_in_this_method": true, "net_moment_μB_per_formula_unit": 0.0, "dimensions_of_bonding": 3, "is_polar": false, "nearest_neighbours_Å": {"Cu–F": 1.88, "Cs–F": 2.86}, "neighbours": {"Cs": "8 F (4 at 2.86 to 2.90 and 4 at 3.31 to 3.33 Å) [4 more F at 3.96 to 4.01 Å]", "Cu1": "4 F at 1.88 Å [CuF₄ square]", "Cu2": "6 F (4 at 1.94 and 2 at 2.29 Å) [CuF₆ octahedron, uneven bonds, angles 81 to 99°]", "F1": "2 Cu at 1.94 Å (98° apart) and 1 Cs at 2.89 Å", "F2": "2 Cu at 1.94 Å (99° apart) and 1 Cs at 2.86 Å", "F3": "2 Cu at 1.88 and 2.29 Å (126° apart) and 3 Cs (1 at 2.90, 1 at 3.31 and 1 at 3.33 Å)"}, "shortest_distances_of_other_pairs_Å": {"Cu–Cu": 2.91, "Cs–Cu": 3.72}, "lowest_mixture_of_other_formulas": [{"formula": "CsCu2F5", "space_group": "P2_1/c", "share_of_atoms": 0.615, "formation_energy_eV_per_atom": -2.166}, {"formula": "CsCuF3", "space_group": "I4/mcm", "share_of_atoms": 0.385, "formation_energy_eV_per_atom": -2.352, "structure_is_by_analogy": true}], "energy_above_that_mixture_meV_per_atom": 60}, "structure": {"cell": {"a": 11.887, "b": 5.859, "c": 6.84, "beta": 105.12}, "sites": [["Cs", "4i", 0.3051, 0, 0.8331], ["Cu", "2a", 0, 0, 0], ["Cu", "4h", 0, 0.2486, 0.5], ["F", "4i", 0.105, 0, 0.486], ["F", "4i", 0.3919, 0, 0.4803], ["F", "8j", 0.0502, 0.2243, 0.846]], "relaxed_in": "r²SCAN", "before_relaxation": {"source": "a calculated one from the Alexandria database", "space_group": "C2/m", "cell": {"a": 11.998, "b": 5.986, "c": 7.001, "beta": 105.42}, "sites": [["Cs", "4i", 0.3052, 0, 0.8311], ["Cu", "2a", 0, 0, 0], ["Cu", "4h", 0, 0.2485, 0.5], ["F", "4i", 0.105, 0, 0.4862], ["F", "4i", 0.3922, 0, 0.483], ["F", "8j", 0.0538, 0.2213, 0.853]]}}, "notes_on_the_results": {"notes": ["Through its 4 F, Cu1 shares corners with 4 Cu (Cu–F–Cu 126°). Through its 6 F, Cu2 shares edges with 2 Cu, and corners with 2 Cu (Cu–F–Cu 126°). That count leaves out Cs.", "The relaxed crystal is itself among the listed phases, one from Alexandria.", "Without a U, the gap in r²SCAN of a compound with moments on an open d shell can be several times too narrow."]}, "run_times": {"relaxation_and_ground_state": ["The learned potential PET-MAD, first guess at the structure, which DFT may not use (13 atoms): 12 s on 4 vCPUs (AMD EPYC).", "r²SCAN single point, 7 runs (13 atoms, 48 k-points): from 9 s (light settings) to 20 s (spin-polarised, light settings) on 4 vCPUs (Intel Xeon), summing to 1.8 min.", "r²SCAN single point, 13 runs (spin-polarised): from 4 s (26 atoms, 24 k-points, light settings) to 46 s (26 atoms, 120 k-points) on 16 vCPUs, summing to 3.5 min.", "r²SCAN relaxation (13 atoms, 96 k-points, spin-polarised, 6 steps): 24 s on 16 vCPUs (Intel Xeon).", "r²SCAN single point with band energies, 2 runs (26 atoms, 120 k-points, spin-polarised): 30 s (bands at 91 k-points) and 59 s (bands at 38 k-points) on 16 vCPUs.", "Together these used 93 vCPU-minutes."]}}